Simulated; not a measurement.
{"formula": "V3MoAl", "space_group": "P-1", "property": "orbital make-up of the electronic states", "method": {"name": "r²SCAN, with Löwdin's projections of the states", "program": "our DFT code", "known_error": "In our tests on 61 crystals, our DFT code and VASP agreed within 0.05 eV on a centre and 1 point on a share nine times in ten, but another choice of orbitals often changes a share by 10 to 60% of itself, and typically moves a centre by 0.1 eV, or by 0.3 for an early metal's d and 0.7 for a metal's p."}, "notes": ["Our DFT code projects the states on free atoms' orbitals, made orthogonal by Löwdin's method, and our own script averages over energy, so counts and shares are approximate.", "A shell's centre is the mean energy of the middle 80% of its filled states, over all its element's atoms, and its marks are the means around their 10% and 90% points. Its count includes its share of the bonds, so a formally empty shell has one too.", "Energies are from the Fermi level, and states are counted down to −17 eV. A shell may have gaps between its marks, so its centre is a mean and needn't be a level. Weight in a distant band can pull a mark far out, and the centre too.", "Densities of states are of both spins, and are converged to about 5%, except beside narrow peaks and in dips. Those at the Fermi level are averaged over about 0.1 eV, so beside a steep edge they take in its tail.", "The rest of the states lies in shells that aren't named, such as most elements' outer s, or in no orbital, as between the atoms. Most metals' empty p shells aren't projected on, so their neighbours' counts and shares take in part of that weight."], "values": {"filled_shells": {"V 3d": {"electrons_per_atom": 3.9, "centre_eV": -1.51, "lower_mark_eV": -3.4, "upper_mark_eV": -0.3}, "Mo 4d": {"electrons_per_atom": 5.4, "centre_eV": -2.46, "lower_mark_eV": -4.0, "upper_mark_eV": -0.8}, "Al 3p": {"electrons_per_atom": 2.4, "centre_eV": -3.24, "lower_mark_eV": -6.5, "upper_mark_eV": -0.8}}, "states_at_the_fermi_level_per_eV_per_atom": 0.78, "mean_states_per_eV_per_atom_in_ranges_from_the_fermi_level": {"−1.5 to 0 eV": 1.19, "−0.3 to 0 eV": 0.92, "0 to 0.3 eV": 0.81, "0 to 1.5 eV": 0.74}, "shares_at_the_fermi_level_percent": {"V 3d": 72, "Mo 4d": 10, "Al 3p": 6, "the rest": 12}, "states_at_the_fermi_level_per_eV_per_atom_of_its_element": {"V 3d": 0.94, "Mo 4d": 0.4, "Al 3p": 0.23}}, "structure": {"cell": {"a": 5.029, "b": 7.398, "c": 7.996, "alpha": 82.62, "beta": 80.1, "gamma": 74.89}, "sites": [["V", "2i", 0.0071, 0.0449, 0.1693], ["V", "2i", 0.1032, 0.2584, 0.8774], ["V", "2i", 0.2293, 0.462, 0.5729], ["V", "2i", 0.3424, 0.631, 0.2762], ["V", "2i", 0.3902, 0.751, 0.6191], ["V", "2i", 0.424, 0.8495, 0.9815], ["Mo", "2i", 0.1773, 0.3357, 0.228], ["Mo", "2i", 0.2735, 0.5541, 0.9227], ["Al", "2i", 0.074, 0.1542, 0.5324], ["Al", "2i", 0.4756, 0.9451, 0.3066]], "relaxed_in": "r²SCAN", "starting_structure": "a calculated one from the Alexandria database"}, "ground_state": {"method": "r²SCAN", "program": "our DFT code", "energy_above_hull_meV_per_atom": 100, "magnetic_order": "none"}, "notes_on_the_results": {"notes": ["Within 1.5 eV of the Fermi level the density of states, per eV and atom and averaged over about 0.1 eV, is highest (1.40) at −0.75 eV. Within 1.5 eV of the Fermi level it is lowest (0.62) at +0.80 eV."]}, "run_times": {"this_property": ["Our DFT code, r²SCAN single point with density of states (20 atoms, 200 k-points, 1,134-point k-mesh for the density of states): 8.0 min on 16 vCPUs (Intel Xeon)."]}}